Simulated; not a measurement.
{"formula": "Mn3P", "space_group": "I-4", "property": "vacancy", "of": {"defect": "Mn vacancy", "site": ["Mn", "8g", 0.178, 0.7188, 0.4931], "charge": 0}, "method": {"name": "r²SCAN supercell, relaxed in a fixed cell", "program": "dft", "known_error": "In 25 pure metals the vacancy's energy was 0.3 eV from the measured one on average and up to 1.1 eV off; no alloy or metallic compound was checked, and of magnetic compounds only two oxides, whose O vacancies were 0.3 and 0.9 eV too high."}, "notes": ["It is in an antiferromagnetic supercell of 64 atoms that repeats every 9.3 Å.", "An element's sites are numbered in the order in which the structure lists them.", "The remaining notes are on the crystal's structure and ground state.", "A real form can lie above another if it is made at high pressure or temperature. DFT can also misrank two forms, as r²SCAN puts rutile above anatase, and hcp Co above bcc.", "A non-collinear magnetic order, of which none was calculated, may be lower.", "r²SCAN can give a metal moments that are too large, or that the real one lacks, and can choose the wrong order.", "r²SCAN's large moments on Mn made several metals' volumes over 5% too large in our tests."], "caution": "Some of these results are doubtful; see the notes after them.", "values": {"formation_energy_with_its_atom_put_in_its_element_eV": 0.99, "the_same_with_no_atom_moved_eV": 1.11, "element_as": "antiferromagnetic δ-Mn (space group Im-3m, lower in r²SCAN than its usual form)", "change_of_net_moment_muB": 3.0}, "structure": {"cell": {"a": 9.478, "c": 4.671}, "sites": [["Mn", "8g", 0.0327, 0.1439, 0.2382], ["Mn", "8g", 0.0794, 0.6054, 0.0075], ["Mn", "8g", 0.178, 0.7188, 0.4931], ["P", "8g", 0.0414, 0.2038, 0.7359]], "relaxed_in": "r²SCAN", "starting_structure": "a measured one from the Crystallography Open Database"}, "ground_state": {"method": "r²SCAN", "program": "dft", "energy_above_hull_meV_per_atom": 24, "magnetic_order": "antiferromagnetic"}, "notes_on_the_results": {"notes": ["Of the sites that DFT relaxed, the cheapest is Mn3.", "Relaxing moves the nearest atoms: 3 P by between 0.08 Å inwards and 0.03 Å outwards; 8 Mn by between 0.12 Å inwards and 0.05 Å outwards.", "A learned potential (PET-OMat) gave DFT its first guesses, and found no other low minimum by pushing the atoms around this vacancy. Also relaxed: Mn1, 0.06 eV higher (its largest move is Mn's 0.08 Å); Mn2, 0.29 eV higher (its largest move is Mn's 0.57 Å and its shortest new contact is Mn–P at 3.42 Å). Part of that comparison is only on the relaxation's coarser k-points.", "The crystal lies above a mixture that has elemental Mn, so Mn's chemical potential in it may be above the element's, which would raise the energy by as much.", "The remaining notes are on the crystal's structure and ground state.", "Its volume ends 8% larger than in the measured structure from which it began, which is beyond the usual error.", "Another structure of this formula, one built by analogy with a form of V₃P, in space group P4_2/n, lies 21 meV per atom below the crystal."]}, "run_times": {"this_property": ["The learned potential PET-OMat, relaxations of a supercell with a vacancy (63 atoms, 3 defect positions): 24 s on 16 vCPUs (Intel Xeon).", "r²SCAN relaxation in a fixed cell, 5 runs (3×3×3 k-mesh, spin-polarised): from 3.0 min (64 atoms, 4 steps) to 4.8 min (63 atoms, 6 steps) on 16 vCPUs (AMD EPYC), summing to 17 min.", "r²SCAN single point, 7 runs (spin-polarised): from 16 s (32 atoms, 54 k-points) to 8.6 min (63 atoms, 180 k-points) on 16 vCPUs (AMD EPYC), summing to 24 min.", "Together these used 11 vCPU-hours.", "Its runs, timed or not, include those on the perfect crystal, but not any shared ones behind its element's energy."]}}